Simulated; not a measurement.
{"formula": "Sr2CaCu4O8", "space_group": "Cmmm", "property": "orbital make-up of the electronic states", "method": {"name": "r²SCAN, with Löwdin's projections of the states", "program": "our DFT code", "known_error": "In our tests on 61 crystals, our DFT code and VASP agreed within 0.05 eV on a centre and 1 point on a share nine times in ten, but another choice of orbitals often changes a share by 10 to 60% of itself, and typically moves a centre by 0.1 eV, or by 0.3 for an early metal's d and 0.7 for a metal's p."}, "notes": ["Our DFT code projects the states on free atoms' orbitals, made orthogonal by Löwdin's method, and our own script averages over energy, so counts and shares are approximate.", "A shell's centre is the mean energy of the middle 80% of its filled states, over all its element's atoms, and its marks are the means around their 10% and 90% points. Its count includes its share of the bonds, so a formally empty shell has one too.", "What a shell has below the lowest energy that is counted, as in the 2s bands of N, O and F, is left out, so its count can be short.", "Energies are from the Fermi level, and states are counted down to −12 eV. A shell may have gaps between its marks, so its centre is a mean and needn't be a level. Weight in a distant band can pull a mark far out, and the centre too.", "Densities of states are of both spins, and are converged to about 5%, except beside narrow peaks and in dips. Those at the Fermi level are averaged over about 0.1 eV, so beside a steep edge they take in its tail.", "The rest of the states lies in shells that aren't named, such as most elements' outer s, or in no orbital, as between the atoms. Most metals' empty p shells aren't projected on, so their neighbours' counts and shares take in part of that weight.", "The empty d shells of Sr and Ca are projected on for the shares, and not for the counts.", "The d shells of Sr and Ca are wide enough to take in part of the neighbours' states, so their weight at the Fermi level can be too high."], "caution": "The crystal's structure or ground state is in some doubt; see the notes after the results.", "values": {"filled_shells": {"Cu 3d": {"electrons_per_atom": 9.1, "centre_eV": -3.02, "lower_mark_eV": -5.3, "upper_mark_eV": -1.1}, "O 2p": {"electrons_per_atom": 5.2, "centre_eV": -3.09, "lower_mark_eV": -5.9, "upper_mark_eV": -0.9}}, "states_at_the_fermi_level_per_eV_per_atom": 0.22, "mean_states_per_eV_per_atom_in_ranges_from_the_fermi_level": {"−1.5 to 0 eV": 0.85, "−0.3 to 0 eV": 0.2, "0 to 0.3 eV": 0.22, "0 to 1.5 eV": 0.19}, "shares_at_the_fermi_level_percent": {"Cu 3d": 45, "O 2p": 44, "Sr 4d": 1, "the rest": 10}, "states_at_the_fermi_level_per_eV_per_atom_of_its_element": {"Sr 4d": 0.013, "Ca 3d": 0.006, "Cu 3d": 0.37, "O 2p": 0.18}}, "structure": {"cell": {"a": 3.779, "b": 26.743, "c": 3.727}, "sites": [["Sr", "4i", 0, 0.1309, 0], ["Ca", "2a", 0, 0, 0], ["Cu", "4j", 0, 0.2879, 0.5], ["Cu", "4j", 0, 0.4364, 0.5], ["O", "4i", 0, 0.4421, 0], ["O", "4j", 0, 0.0585, 0.5], ["O", "4j", 0, 0.2176, 0.5], ["O", "4j", 0, 0.3553, 0.5]], "relaxed_in": "r²SCAN", "starting_structure": "a calculated one, made by putting other elements into a structure from the Materials Project or the Crystallography Open Database and relaxing it with the learned potential PET-OMat"}, "ground_state": {"method": "r²SCAN", "program": "our DFT code", "energy_above_hull_meV_per_atom": 23, "magnetic_order": "none", "kind_of_order_is_decided_in_this_method": false}, "notes_on_the_results": {"notes": ["Within 1.5 eV of the Fermi level the density of states, per eV and atom and averaged over about 0.1 eV, is highest (1.65) at the lower end of that range. Within 1.5 eV of the Fermi level it is lowest (0.16) at +0.90 eV.", "The remaining notes are on the crystal's structure and ground state.", "The magnetic order is undecided, since the lowest states are too close to rank with confidence.", "By the formula's charges, there are holes on its Cu or its anions, which r²SCAN may spread too far. So the real crystal may have moments or a gap, as most other salts with such holes do in our calculations."]}, "run_times": {"this_property": ["Our DFT code, r²SCAN single point with density of states, 2 runs (15 atoms, 10×10×10 k-mesh, 18×18×18 k-mesh for the density of states): 84 to 91 s each on 16 vCPUs (AMD EPYC).", "Of these, the runs added for the analysis of the shells (methods run: r²SCAN) used 22 vCPU-minutes.", "Of these, the runs added for the analysis of the Fermi level (methods run: r²SCAN) used 24 vCPU-minutes.", "A calculation may also rest on runs that weren't added for it."]}}